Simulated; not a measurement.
{"formula": "Cs2RbAgCl5", "space_group": "Cmc2_1", "property": "plasma frequency and Fermi velocity", "method": {"name": "r²SCAN+rVV10", "program": "The DFT code and BoltzTraP2 26.3.1", "known_error": "In our tests on 28 metals, its plasma frequencies missed the measured ones by 13% in the median and were mostly too high, most of all in the magnets Fe and FeSn, at 1.7 and 2.6 times the measured."}, "notes": ["BoltzTraP2 interpolated the bands from 465 irreducible k-points. The sums over the Fermi surface are at 300 K, without spin–orbit coupling. The plasma frequency is Drude's, unscreened. All electrons are taken to have one mean free path λ, which isn't calculated. Correlations that make electrons heavier are left out."], "caution": "Some of these results are doubtful; see the notes after them.", "structure": {"cell": {"a": 4.92, "b": 20.825, "c": 11.403}, "sites": [["Cs", "4a", 0, 0.0998, 0], ["Cs", "4a", 0, 0.2277, 0.2996], ["Rb", "4a", 0, 0.1148, 0.5713], ["Ag", "4a", 0, 0.508, 0.2607], ["Cl", "4a", 0, -0.01, 0.7631], ["Cl", "4a", 0, 0.2704, 0.0114], ["Cl", "4a", 0, 0.3889, 0.2794], ["Cl", "4a", 0, 0.3764, 0.7168], ["Cl", "4a", 0, 0.4819, 1.0071]], "relaxed_in": "r²SCAN+rVV10", "starting_structure": "a calculated one from the Alexandria database"}, "values": {"plasma_frequency_eV": 1.54, "rms_fermi_velocity_1e5_m_per_s": 2.55, "resistivity_times_mean_free_path_1e-16_ohm_m2": 71.8, "lowest_plasma_frequency_eV": 0.13, "highest_plasma_frequency_eV": 2.43, "resistivity_times_mean_free_path_along_best_axis_1e-16_ohm_m2": 40.1, "resistivity_times_mean_free_path_along_worst_axis_1e-16_ohm_m2": null}, "ground_state": {"method": "r²SCAN+rVV10", "program": "dft", "energy_above_hull_meV_per_atom": 63, "magnetic_order": "none"}, "notes_on_the_results": {"notes": ["The plasma frequency is 2.43 eV along a, 1.08 along c and 0.13 along b, with a root mean square of 1.54. On their own k-mesh, these sums have 0.45 states per eV and atom at the Fermi level.", "The resistivity times λ is 40.1 × 10⁻¹⁶ Ω m² along a, 60.4 along c and 3600 along b, with a harmonic mean of 71.8. A product of over 999 isn't given as a value, since it is only rough, and the k-mesh's noise can make it far too low.", "A plasma frequency under 0.2 eV may be mostly the k-mesh's noise.", "The remaining notes are on the crystal's structure and ground state.", "The crystal's relaxation moved far from the starting structure.", "By the formula's charges, there are holes on its Ag or its anions, which r²SCAN+rVV10 may spread too far. So the real crystal may have moments or a gap, as most other salts with such holes do in our calculations."]}, "run_times": {"this_property": ["r²SCAN+rVV10 single point with band energies, 7 runs (18 atoms, 80 k-points): from 38 s (bands at 34 k-points) to 2.2 min (bands at 320 k-points) on 16 vCPUs (Intel Xeon), summing to 10 min.", "BoltzTraP2, band interpolation and Boltzmann transport, 4 runs (18 atoms, 3 bands): from 2 s (34 irreducible k-points) to 3 s (465 irreducible k-points) on 4 vCPUs (AMD EPYC), summing to 10 s.", "Together these used 2.8 vCPU-hours."]}}